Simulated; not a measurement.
{"formula": "Pb5SnS6", "space_group": "C2/m", "property": "electric field gradients and quadrupole couplings", "method": {"name": "r²SCAN+rVV10", "program": "dft", "known_error": "In our tests on 74 crystals, 83 quadrupole couplings of various elements lay typically 10% from the measured ones, and within 25% four times in five, though small ones can be far off."}, "notes": ["The gradients are for atoms at rest. Vzz is the tensor's principal value of largest size. A coupling is the size of eQVzz/h, for the isotope's tabulated quadrupole moment Q (Stone, IAEA, INDC(NDS)-0833, 2021). A site's number counts its element's sites in the structure's order.", "Spin–orbit coupling is left out, which can move the gradients at and beside Pb and Sn. In our tests it moved some heavy elements' by next to nothing, and Bi's in Bi₂Se₃ by over half.", "We haven't compared a gradient at Pb1, Pb2 and Pb3 with measurement, so the known error doesn't cover it.", "The remaining notes are on the crystal's structure and ground state.", "Without spin–orbit coupling, the gap in r²SCAN+rVV10 of a compound of Pb, Bi or Po can be far wider than the real one, as it is in PbTe and Bi₂Te₃.", "With spin–orbit coupling a gap in r²SCAN+rVV10 is usually too narrow, so it needn't be nearer the real one than the gap without."], "values": {"sites": {"Pb1": {"Vzz_1e21_V_per_m2": 0.69, "asymmetry": 0.44}, "Pb2": {"Vzz_1e21_V_per_m2": 0.44, "asymmetry": 0.29}, "Pb3": {"Vzz_1e21_V_per_m2": 0.54, "asymmetry": 0.44}, "Sn": {"Vzz_1e21_V_per_m2": 0.34, "asymmetry": 0.01}, "S1": {"Vzz_1e21_V_per_m2": 0.6, "asymmetry": 0.19, "Vzz_axis": "along its bonds to Pb and Sn", "isotope": "33S", "quadrupole_coupling_size_MHz": 1.01, "highest_NQR_line_MHz": 0.509}, "S2": {"Vzz_1e21_V_per_m2": 0.59, "asymmetry": 0.11, "Vzz_axis": "along its bonds to Pb and Sn", "isotope": "33S", "quadrupole_coupling_size_MHz": 0.996, "highest_NQR_line_MHz": 0.499}}}, "structure": {"cell": {"a": 7.249, "b": 12.552, "c": 7.246, "beta": 109.48}, "sites": [["Pb", "2a", 0, 0, 0], ["Pb", "4g", 0, 0.3328, 0], ["Pb", "4h", 0, 0.1667, 0.5], ["Sn", "2d", 0, 0.5, 0.5], ["S", "4i", 0.2548, 0, 0.7487], ["S", "8j", 0.2461, 0.3359, 0.7463]], "relaxed_in": "r²SCAN+rVV10", "starting_structure": "a calculated one from the Alexandria database"}, "ground_state": {"method": "r²SCAN+rVV10", "program": "dft", "energy_above_hull_meV_per_atom": 19, "magnetic_order": "none"}, "notes_on_the_results": {"notes": ["By Löwdin's projections, S1's p orbital along the axis of Vzz holds 1.55 electrons, and the two across it 1.56 each on average; S2's p orbital along the axis of Vzz holds 1.55 electrons, and the two across it 1.56 each on average. These counts move charge from anions to cations, so they compare only between sites with like neighbours, and to about 0.03 electron. In our tests an imbalance of under 0.2 electron followed the gradient poorly."]}, "run_times": {"this_property": ["r²SCAN+rVV10 single point with electric field gradients (12 atoms, 5×5×5 k-mesh): 6 s on 16 vCPUs (AMD EPYC).", "r²SCAN+rVV10 single point (12 atoms, 5×5×5 k-mesh): 11 s on 16 vCPUs (Intel Xeon).", "Together these used 4.5 vCPU-minutes."]}}